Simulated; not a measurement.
{"formula": "V4W4Mo3", "space_group": "I4/mmm", "property": "optical response and colour of a metal", "method": {"name": "r²SCAN", "program": "dft", "known_error": "In our tests on 21 metals, its reflectance near 633 nm missed the measured one by 4 percentage points in the median, but by 19 to 28 in copper, TiN and AuAl₂, and in an earlier test by 38 in VN."}, "notes": ["The spectrum is that of independent particles, without local fields or spin–orbit coupling. The free electrons' damping isn't calculated, but taken as 0.1 eV. The transitions between bands are smeared by 0.1 eV, and their lifetimes, which would smooth peaks and dips, are left out.", "A reflectance is a flat surface's at normal incidence, and the colour is that of its mirror reflection in daylight. They and ε are means over polarisations. The film is free-standing and has that mean ε, and the sunlight is AM1.5G. The sphere is far smaller than the wavelength, and a value for a range is a mean over photon energy.", "The lowest plasmon is taken as the first energy at which ε₁ rises through zero with an ε₂ under 2, or under 5 if that zero is sharp. The strongest peak of energy loss can lie far higher. Over 8 eV ε₁ often grazes zero, so the plasmon can be many eV wide, and another zero could have counted. Its energy hasn't been tested against measurement."], "structure": {"cell": {"a": 3.097, "c": 33.974}, "sites": [["V", "4e", 0, 0, 0.092], ["V", "4e", 0, 0, 0.2717], ["W", "4e", 0, 0, 0.1834], ["W", "4e", 0, 0, 0.4531], ["Mo", "2a", 0, 0, 0], ["Mo", "4e", 0, 0, 0.3632]], "relaxed_in": "r²SCAN", "starting_structure": "a calculated one from the Alexandria database"}, "values": {"unscreened_plasma_energy_of_free_electrons_eV": 6.54, "least_unscreened_plasma_energy_over_polarisations_eV": 5.81, "polarisation_of_plasmon_and_onset": "across c", "lowest_plasmon_eV": 15.45, "interband_onset_eV": null, "reflectance_percent": {"450 nm": 56, "550 nm": 56, "633 nm": 59, "650 nm": 60}, "permittivity_at_633_nm": {"ε1": -2.1, "ε2": 25}, "interband_ε2": {"0.5 eV": 61, "0.75 eV": 44, "1 eV": 39, "1.25 eV": 37, "1.5 eV": 32, "2 eV": 24, "3 eV": 22, "5 eV": 19}, "plasmonic_quality_−ε1/ε2_at_633_nm": 0.08, "colour_CIELAB": {"L*": 80, "a*": 2, "b*": 0, "C*": 2}, "sunlight_absorbed_by_an_opaque_piece_percent": 35, "daylight_through_a_10_nm_film_percent": 18, "width_of_hyperbolic_range_eV": 0.0, "absorption_of_a_small_sphere_in_water_um2_per_um3": {"400 to 700 nm": 11, "700 to 1350 nm": 3.9}, "mean_interband_ε2_from_800_to_2500_nm": 41}, "ground_state": {"method": "r²SCAN", "program": "dft", "energy_above_hull_meV_per_atom": 23, "magnetic_order": "none"}, "notes_on_the_results": {"notes": ["The free electrons' plasma energy is 6.54 eV (6.9 across c and 5.8 along c). The plasmon is given for light polarised across c, where the crystal conducts best. That polarisation's ε₁ first rises through zero at 2.18 eV, but with an ε₂ of 24 that is too damped to count as a plasmon. The lowest zero that is sharp, or has little loss, is the plasmon at 15.45 eV.", "Up to 8 eV, the mean ε₂ of the transitions between bands has a local peak of 24 at 4.5 eV. For light polarised across c, the ε₂ of the transitions between bands is already over 1 at 0.3 eV, the lowest energy that is looked at, so no onset is given. A clear window, in which it stays under 1 just above the plasmon, is looked for only where the plasmon lies under 5 eV.", "The absorption of a small sphere of it in water has no strong, clear peak between 0.5 and 5 eV, but rises to 26 μm² per μm³ by 5 eV. The sphere's plasmon needs ε₁ near −3.5 and a small ε₂.", "From 2.78 eV to 3.16 eV, ε₁ is negative for one polarisation and positive for another, and that is the widest of several such stretches. But to count as hyperbolic it has to be larger in size than ε₂ in both, and no such range is 0.05 eV wide. Within that stretch it comes nearest at 2.87 eV, where ε is −0.28 + 23i across c and 0.28 + 23i along c.", "The remaining notes are on the crystal's structure and ground state.", "Another structure of this formula, one from Alexandria in space group C2/m, lies 11 meV per atom below the crystal."]}, "run_times": {"this_property": ["r²SCAN single point with independent-particle optics (11 atoms, 400 k-points, 100-point k-mesh for the optics, 182 bands, k·p interpolation between the k-points): 4.3 min on 4 vCPUs (Intel Xeon)."]}}